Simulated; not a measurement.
{"series": "recombinative desorption, as the cover of the other sites changes (reaction: H* + H* → H₂(g); crystal: Si; face: (001)-2×1; a guest atom: with one Ga atom just under the site; at the two atoms of one dimer (Si–H and Si–H))", "what_changes": "the cover of the other sites", "about": "These values are gathered from the members' own records, and the series may have further members that aren't given here. A pair of members is compared in the methods that have both. The methods disagree on it if two put it in opposite orders, each by more than any stated margin, and it's otherwise too close to tell if one is within that margin. Signs are counted likewise. A percentage is null where the mean size is within the margin. Agreement between methods doesn't show that they're right.", "quantities": [{"quantity": "the barrier from the lowest earlier minimum on the surface to the saddle, in eV", "methods_and_checks": ["Plane-wave PAW DFT on slabs in the DFT code, with no zero-point terms. A learned potential proposed the structures, r²SCAN+rVV10 converged them, and any other method is a single point on those. This sort of step missed our check against measurements. Against 6 measured barriers to the desorption of H₂ from Si, Ge and diamond, and of HCl and HBr from Ge, with zero-point terms added and the lowest of our mechanisms for each, r²SCAN+rVV10 was off by 0.33 eV on average (15% of their mean size), and too high in 4. On the same structures the error was 0.34 eV (15%) in HSE06-D3(BJ), 0.43 eV (19%) in rev-vdW-DF2, 0.49 eV (21%) in RPBE. Of 8 differences over 0.3 eV between those cases, r²SCAN+rVV10 had the right sign in 8, and was off by 0.63 eV (39%) on average. Most of the references rest on desorption peaks with an assumed prefactor, and are uncertain by about 15%. The largest misses, on diamond, are each for one mechanism. RPBE has no dispersion term, so can put a state that dispersion binds, as it does a large adsorbed molecule, far too high. The methods' agreement is therefore also counted without it."], "members": [{"member": "H", "note": "The program warned of one of its states in HSE06-D3(BJ).", "r²SCAN+rVV10": 1.98, "HSE06-D3(BJ)": 1.82, "rev-vdW-DF2": 2.01, "RPBE": 2.05}, {"member": "none", "r²SCAN+rVV10": 2.53, "HSE06-D3(BJ)": 2.51, "rev-vdW-DF2": 2.36, "RPBE": 2.36}], "agreement": {"margin": 0.03, "all methods but RPBE": {"on_each_member's_sign": {"agree": 2, "disagree": 0}, "on_each_pair's_order": {"agree": 1, "disagree": 0}}, "all methods": {"on_each_member's_sign": {"agree": 2, "disagree": 0}, "on_each_pair's_order": {"agree": 1, "disagree": 0}}, "HSE06-D3(BJ) against r²SCAN+rVV10": {"on_each_member's_sign": {"agree": 2, "disagree": 0}, "on_each_pair's_order": {"agree": 1, "disagree": 0}, "mean_difference": -0.09, "mean_absolute_difference_as_percent_of_the_mean_size": 4.0, "mean_absolute_difference_in_changes_between_members_as_percent_of_their_mean_size": 25.5}, "rev-vdW-DF2 against r²SCAN+rVV10": {"on_each_member's_sign": {"agree": 2, "disagree": 0}, "on_each_pair's_order": {"agree": 1, "disagree": 0}, "mean_difference": -0.07, "mean_absolute_difference_as_percent_of_the_mean_size": 4.4, "mean_absolute_difference_in_changes_between_members_as_percent_of_their_mean_size": 36.4}, "RPBE against r²SCAN+rVV10": {"on_each_member's_sign": {"agree": 2, "disagree": 0}, "on_each_pair's_order": {"agree": 1, "disagree": 0}, "mean_difference": -0.05, "mean_absolute_difference_as_percent_of_the_mean_size": 5.3, "mean_absolute_difference_in_changes_between_members_as_percent_of_their_mean_size": 43.6}}}, {"quantity": "the largest rise on the whole way from the reactants to the products, any desorption included, in eV", "methods_and_checks": ["Plane-wave PAW DFT on slabs in the DFT code, with no zero-point terms. A learned potential proposed the structures, r²SCAN+rVV10 converged them, and any other method is a single point on those. This sort of step missed our check against measurements. Against 6 measured barriers to the desorption of H₂ from Si, Ge and diamond, and of HCl and HBr from Ge, with zero-point terms added and the lowest of our mechanisms for each, r²SCAN+rVV10 was off by 0.33 eV on average (15% of their mean size), and too high in 4. On the same structures the error was 0.34 eV (15%) in HSE06-D3(BJ), 0.43 eV (19%) in rev-vdW-DF2, 0.49 eV (21%) in RPBE. Of 8 differences over 0.3 eV between those cases, r²SCAN+rVV10 had the right sign in 8, and was off by 0.63 eV (39%) on average. Most of the references rest on desorption peaks with an assumed prefactor, and are uncertain by about 15%. The largest misses, on diamond, are each for one mechanism. RPBE has no dispersion term, so can put a state that dispersion binds, as it does a large adsorbed molecule, far too high. The methods' agreement is therefore also counted without it."], "members": [{"member": "H", "note": "The program warned of one of its states in HSE06-D3(BJ).", "r²SCAN+rVV10": 1.98, "HSE06-D3(BJ)": 1.82, "rev-vdW-DF2": 2.01, "RPBE": 2.05}, {"member": "none", "r²SCAN+rVV10": 2.53, "HSE06-D3(BJ)": 2.51, "rev-vdW-DF2": 2.36, "RPBE": 2.36}], "agreement": {"margin": 0.03, "all methods but RPBE": {"on_each_member's_sign": {"agree": 2, "disagree": 0}, "on_each_pair's_order": {"agree": 1, "disagree": 0}}, "all methods": {"on_each_member's_sign": {"agree": 2, "disagree": 0}, "on_each_pair's_order": {"agree": 1, "disagree": 0}}, "HSE06-D3(BJ) against r²SCAN+rVV10": {"on_each_member's_sign": {"agree": 2, "disagree": 0}, "on_each_pair's_order": {"agree": 1, "disagree": 0}, "mean_difference": -0.09, "mean_absolute_difference_as_percent_of_the_mean_size": 4.0, "mean_absolute_difference_in_changes_between_members_as_percent_of_their_mean_size": 25.5}, "rev-vdW-DF2 against r²SCAN+rVV10": {"on_each_member's_sign": {"agree": 2, "disagree": 0}, "on_each_pair's_order": {"agree": 1, "disagree": 0}, "mean_difference": -0.07, "mean_absolute_difference_as_percent_of_the_mean_size": 4.4, "mean_absolute_difference_in_changes_between_members_as_percent_of_their_mean_size": 36.4}, "RPBE against r²SCAN+rVV10": {"on_each_member's_sign": {"agree": 2, "disagree": 0}, "on_each_pair's_order": {"agree": 1, "disagree": 0}, "mean_difference": -0.05, "mean_absolute_difference_as_percent_of_the_mean_size": 5.3, "mean_absolute_difference_in_changes_between_members_as_percent_of_their_mean_size": 43.6}}}, {"quantity": "the reaction energy, in eV", "methods_and_checks": ["Plane-wave PAW DFT on slabs in the DFT code, with no zero-point terms. A learned potential proposed the structures, r²SCAN+rVV10 converged them, and any other method is a single point on those. This sort of step missed our check against measurements. Against 6 measured barriers to the desorption of H₂ from Si, Ge and diamond, and of HCl and HBr from Ge, with zero-point terms added and the lowest of our mechanisms for each, r²SCAN+rVV10 was off by 0.33 eV on average (15% of their mean size), and too high in 4. On the same structures the error was 0.34 eV (15%) in HSE06-D3(BJ), 0.43 eV (19%) in rev-vdW-DF2, 0.49 eV (21%) in RPBE. Of 8 differences over 0.3 eV between those cases, r²SCAN+rVV10 had the right sign in 8, and was off by 0.63 eV (39%) on average. Most of the references rest on desorption peaks with an assumed prefactor, and are uncertain by about 15%. The largest misses, on diamond, are each for one mechanism. RPBE has no dispersion term, so can put a state that dispersion binds, as it does a large adsorbed molecule, far too high. The methods' agreement is therefore also counted without it."], "members": [{"member": "H", "note": "The program warned of one of its states in HSE06-D3(BJ).", "r²SCAN+rVV10": 1.43, "HSE06-D3(BJ)": 1.26, "rev-vdW-DF2": 1.36, "RPBE": 1.27}, {"member": "none", "r²SCAN+rVV10": 2.05, "HSE06-D3(BJ)": 2.05, "rev-vdW-DF2": 1.78, "RPBE": 1.63}], "agreement": {"margin": 0.03, "all methods but RPBE": {"on_each_member's_sign": {"agree": 2, "disagree": 0}, "on_each_pair's_order": {"agree": 1, "disagree": 0}}, "all methods": {"on_each_member's_sign": {"agree": 2, "disagree": 0}, "on_each_pair's_order": {"agree": 1, "disagree": 0}}, "HSE06-D3(BJ) against r²SCAN+rVV10": {"on_each_member's_sign": {"agree": 2, "disagree": 0}, "on_each_pair's_order": {"agree": 1, "disagree": 0}, "mean_difference": -0.085, "mean_absolute_difference_as_percent_of_the_mean_size": 4.9, "mean_absolute_difference_in_changes_between_members_as_percent_of_their_mean_size": 27.4}, "rev-vdW-DF2 against r²SCAN+rVV10": {"on_each_member's_sign": {"agree": 2, "disagree": 0}, "on_each_pair's_order": {"agree": 1, "disagree": 0}, "mean_difference": -0.17, "mean_absolute_difference_as_percent_of_the_mean_size": 9.8, "mean_absolute_difference_in_changes_between_members_as_percent_of_their_mean_size": 32.3}, "RPBE against r²SCAN+rVV10": {"on_each_member's_sign": {"agree": 2, "disagree": 0}, "on_each_pair's_order": {"agree": 1, "disagree": 0}, "mean_difference": -0.29, "mean_absolute_difference_as_percent_of_the_mean_size": 16.7, "mean_absolute_difference_in_changes_between_members_as_percent_of_their_mean_size": 41.9}}}]}